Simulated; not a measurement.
{"formula": "TmZn5", "space_group": "P6_3/mmc", "property": "electric field gradients and quadrupole couplings", "method": {"name": "r²SCAN", "program": "our DFT code", "known_error": "In our tests on 74 crystals, 83 quadrupole couplings of various elements lay typically 10% from the measured ones, and within 25% four times in five, though small ones can be far off."}, "notes": ["The gradients are for atoms at rest. Vzz is the tensor's principal value of largest size. A coupling is the size of eQVzz/h, for the isotope's tabulated quadrupole moment Q (Stone, IAEA, INDC(NDS)-0833, 2021). A site's number counts its element's sites in the structure's order.", "In our tests on five metals of lanthanides with 4f in the core, each relaxed in both codes, our DFT code's and VASP's gradients at atoms other than the lanthanide and Pt differed by up to a quarter, and small ones and their asymmetries by more.", "Any hyperfine field from the 4f moments of Tm is left out.", "The remaining notes are on the crystal's structure and ground state.", "A real form can lie above another if it is made at high pressure or temperature. DFT can also misrank two forms, as r²SCAN puts rutile above anatase, and hcp Co above bcc.", "Tm is calculated as trivalent, with its 4f electrons held in the core, so their moment and levels are left out. Its PAW file is pslibrary's, regenerated with an added f projector that was set by agreement with VASP."], "caution": "Some of these results are doubtful; see the notes after them.", "values": {"sites": {"Tm": {"Vzz_1e21_V_per_m2": null}, "Zn1": {"Vzz_1e21_V_per_m2": 6.07, "asymmetry": 0.0, "Vzz_axis": "along c", "isotope": "67Zn", "quadrupole_coupling_size_MHz": 17.9, "highest_NQR_line_MHz": 5.37}, "Zn2": {"Vzz_1e21_V_per_m2": 1.16, "asymmetry": 0.0, "Vzz_axis": "along c", "isotope": "67Zn", "quadrupole_coupling_size_MHz": 3.43, "highest_NQR_line_MHz": 1.03}, "Zn3": {"Vzz_1e21_V_per_m2": 2.24, "asymmetry": 0.95, "Vzz_axis": "at right angles to c", "isotope": "67Zn", "quadrupole_coupling_size_MHz": 6.62, "highest_NQR_line_MHz": 1.76}, "Zn4": {"Vzz_1e21_V_per_m2": 3.32, "asymmetry": 0.69, "Vzz_axis": "at right angles to c", "isotope": "67Zn", "quadrupole_coupling_size_MHz": 9.8, "highest_NQR_line_MHz": 2.73}, "Zn5": {"Vzz_1e21_V_per_m2": -0.46, "asymmetry": 0.73, "Vzz_axis": "towards a neighbouring Zn", "isotope": "67Zn", "quadrupole_coupling_size_MHz": 1.34, "highest_NQR_line_MHz": 0.372}}}, "structure": {"cell": {"a": 8.739, "c": 8.86}, "sites": [["Tm", "6h", 0.1901, 0.3802, 0.25], ["Zn", "2a", 0, 0, 0], ["Zn", "4f", "1/3", "2/3", 0.0144], ["Zn", "6g", 0.5, 0, 0], ["Zn", "6h", 0.5679, 0.1358, 0.25], ["Zn", "12k", 0.1605, 0.321, 0.5933]], "relaxed_in": "r²SCAN", "starting_structure": "a calculated one from the Materials Project"}, "ground_state": {"method": "r²SCAN", "program": "our DFT code", "energy_above_hull_meV_per_atom": 11, "magnetic_order_without_4f_moments": "none"}, "notes_on_the_results": {"notes": ["In 10²¹ V/m², Vzz comes out as −6.46 (asymmetry 0.72) at Tm. That isn't given as a value, since the 4f electrons are frozen as a round shell, which leaves out their own gradient.", "At Zn2, a coarser mesh of k-points changes the gradient by 11%.", "At Zn3, a coarser mesh of k-points changes the gradient by 5%.", "At Zn5, a coarser mesh of k-points changes the gradient by 10%.", "Where the asymmetry is near 1, Vzz's sign and axis say little.", "The remaining notes are on the crystal's structure and ground state.", "Another structure of this formula, one built by analogy in space group P6/mmm, lies 8 meV per atom below the crystal."]}, "run_times": {"this_property": ["Our DFT code, r²SCAN single point with electric field gradients, 2 runs (36 atoms): 13 s (5×5×5 k-mesh) and 45 s (6×6×6 k-mesh) on 16 vCPUs."]}}